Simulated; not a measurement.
{"formula": "C14H12Cl4Sn", "space_group": "C2/c", "property": "effective masses", "method": {"name": "r²SCAN+rVV10 without spin–orbit coupling or phonons, as the bare bands' conductivity masses, averaged over each edge's carriers at 300 K", "program": "The DFT code and BoltzTraP2 26.3.1"}, "notes": ["A carrier's mass is the harmonic mean over directions.", "The distance to the next band is the least at one k-point, among the states within 0.1 eV of the edge.", "A density-of-states mass gives the effective density of states at 300 K, and can lie under the conductivity mass where a band isn't parabolic.", "Values are capped at 50 mₑ. A heavier mass is only rough, and the interpolation's noise can make it far too light.", "Coordinates of k are in the reciprocal axes of the conventional cell.", "The remaining notes are on the crystal's structure and ground state.", "In a crystal of molecules, the gap in r²SCAN+rVV10 was typically 35 to 45% narrower than by G₀W₀ in our tests."], "values": {"electron_mass_mₑ": 3.6, "electron_masses_by_direction_mₑ": {"along b": 2.4, "at 8° from c": 3.2, "at 8° from the normal to the bc plane": 9.0}, "electron_density_of_states_mass_mₑ": 3.0, "effective_density_of_conduction_states_at_300_K_per_cm3": 1.3e+20, "conduction_bottom_at": "zone-boundary point k = (1, 0, 0)", "distance_to_the_next_conduction_band_eV": 0.0, "hole_mass_mₑ": 3.1, "hole_masses_by_direction_mₑ": {"along b": 1.2, "along c": 11, "normal to the bc plane": "over 50"}, "hole_density_of_states_mass_mₑ": 4.3, "effective_density_of_valence_states_at_300_K_per_cm3": 2.3e+20, "valence_top_at": "zone-boundary point k = (0.5, 0.5, 0)", "distance_to_the_next_valence_band_eV": 0.0}, "structure": {"cell": {"a": 26.103, "b": 4.684, "c": 13.264, "beta": 112.88}, "sites": [["Sn", "4e", 0, 0.0186, 0.25], ["C", "8f", 0.0712, 0.144, 0.7217], ["C", "8f", 0.1122, 0.2291, 0.141], ["C", "8f", 0.1132, 0.0787, 0.233], ["C", "8f", 0.1516, 0.4356, 0.1485], ["C", "8f", 0.1559, 0.1464, 0.3333], ["C", "8f", 0.1934, 0.4984, 0.2495], ["C", "8f", 0.1956, 0.3528, 0.3424], ["H", "8f", 0.0523, 0.225, 0.6383], ["H", "8f", 0.0796, 0.1795, 0.0623], ["H", "8f", 0.0869, 0.3211, 0.7787], ["H", "8f", 0.1493, 0.4497, 0.5759], ["H", "8f", 0.2242, 0.3392, 0.7567], ["H", "8f", 0.2278, 0.4, 0.4215], ["Cl", "8f", 0.0349, 0.3565, 0.3977], ["Cl", "8f", 0.1604, 0.0351, 0.9509]], "relaxed_in": "r²SCAN+rVV10", "starting_structure": "a measured one from the Crystallography Open Database"}, "ground_state": {"method": "r²SCAN+rVV10", "program": "dft", "energy_above_hull_meV_per_atom": 167, "magnetic_order": "none"}, "notes_on_the_results": {"notes": ["Holes, whose edge lies at the zone-boundary point k = (0.5, 0.5, 0): 1.18 mₑ along b, 11.0 along c and 83 normal to the bc plane, with a harmonic mean of 3.15. Their density-of-states mass, with all bands and valleys, is 4.35 mₑ. At the edge's own wavevector, the next band lies 0.08 eV lower. Among the states within 0.1 eV of the edge, that vertical distance falls to zero."], "on_the_method": {"known_error": "We have no test on crystals of molecules or on bands as narrow as its electrons' and holes', whose masses depend strongly on the functional, and whose real carriers often hop as small polarons."}}, "run_times": {"this_property": ["r²SCAN+rVV10 single point with band energies, 6 runs (62 atoms, 15 k-points): from 8 s (bands at 24 k-points) to 95 s (bands at 320 k-points) on 16 vCPUs, summing to 3.2 min.", "BoltzTraP2, band interpolation and Boltzmann transport (62 atoms, 6 bands, 181 irreducible k-points): 3 s on 4 vCPUs (AMD EPYC).", "Together these used 52 vCPU-minutes."]}}